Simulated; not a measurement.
{"material": "amorphous SiO₂/largely crystalline HfO₂ with an oxide layer of 50% B and 50% Dy", "family": "dipole layers between amorphous silica and largely crystalline hafnia", "design": {"dopant": "B", "codopant": "Dy", "share": 50}, "added_cations_1e14_per_cm2": {"B": 3.63, "Dy": 3.63}, "method": "Learned potentials made this structure. NEP89 quenched the two films, and PET-MAD relaxed them, and then, with every mass set to 25 u, melted the middle of the stack at 5000 K, held it at 3200 K for 4.5 ps, cooled it to 1400 K in 9 ps and then to 100 K, and relaxed it. r²SCAN in our DFT code at 500 eV (PAW, Γ point, dipole correction) then relaxed it for up to 12 steps, towards 0.12 eV/Å. Atoms tagged 0 stayed where the potentials put them, and those tagged 2 moved as one body. The undoped stacks' and crystalline oxides' values were calculated beforehand in our DFT code, with the same PAW files. A threshold shift is the vacuum step of a blank, which is the same stack with a layer of HfO₂, less this stack's. The learned potential is poor for open 4f shells, so it melted Y in place of Dy, and only the DFT relaxation tells the two apart. There Dy is trivalent, with its 4f electrons held in the core, so their levels are left out of the gap.", "check_against_measurements": "This method missed its check: for six elements, differences between mean shifts were 0.32 V off, where 0.25 was allowed and predicting no change gives 0.44. That supports a large change's direction, and not its size. The other quantities are unchecked. No measured shift was compared for B. Measured with Dy alone, in other stacks: about −0.25 V from a 1 nm cap, of which an unknown share reached the interface (Van Elshocht et al., Journal of Vacuum Science and Technology B 27, 209, 2009).", "limits": "There is no silicon channel, gate metal or fixed charge, and the layer was put at the interface by hand. The potentials have no explicit long-range electrostatics. PET-MAD's energies favour large dipoles more than r²SCAN's do, so it probably exaggerates differences between layers. The slab's free faces can set its gap. The melt's height is fixed by an assumed volume for each oxide, which the added thickness mostly repeats.", "note": "This is one small glass. Its step scatters from glass to glass by 0.6 to 1.2 V, depending on the layer, so only the mean of many is a prediction. A state's shares are as our DFT code divides it among the atoms, and another division would give other shares.", "caution": "Some of these results are doubtful; see the notes after them.", "zero_of_the_shifts": "The blank only adds HfO₂ to HfO₂, which should shift nothing, yet its vacuum step lies 0.26 ± 0.05 V from that of the stack with no layer, for an unknown cause. So the zero of these shifts is unsure by about that much, and those from the blank were mostly more negative than the measured ones.", "threshold_shift_of_all_cells_V": {"mean": -0.361, "standard_error": 0.077, "cells": 128, "mean_from_the_stack_with_no_layer": -0.097}, "r2SCAN": {"vacuum_step_hafnia_less_silica_eV": -1.263, "slab_gap_eV": 3.951, "highest_filled_state_shares": {"O": 0.96, "Si": 0.0, "Hf": 0.02, "B": 0.01, "Dy": 0.0}, "lowest_empty_state_shares": {"O": 0.4, "Si": 0.0, "Hf": 0.6, "B": 0.0, "Dy": 0.0}, "threshold_shift_V": -0.363, "largest_force_left_eV_per_angstrom": 0.074, "dopants": {"B": {"effective_coordination_number": 2.97, "oxygen_bond_angstrom": 1.374, "share_of_its_oxygens_on_Si": 0.08, "share_of_its_oxygens_on_Hf": 0.83}, "Dy": {"effective_coordination_number": 5.56, "oxygen_bond_angstrom": 2.276, "share_of_its_oxygens_on_Si": 0.45, "share_of_its_oxygens_on_Hf": 0.6}}, "Si_O_Si_bridges": 42, "oxygens_on_one_Si": 11, "O_O_bonds": 0}, "structure_from_the_learned_potentials": {"cell_angstrom": [10.5, 10.5, 29.0], "elements": "O Si O O O O O O O O O O O Si Si Si O O Si Si O O O O Si Si O Si Si O Si O Si O O O O Si O Si Si O O O Si O O O O O Si O O O O O O O Si O Si O Si O O Si Si Si Si O O O O Hf O O O Hf O O O Hf O O Hf O O Hf Hf O O Hf O O O O Hf O O O O Hf Hf O Hf O Hf Hf O Hf O O O Hf O O Hf O O Hf O O O Hf Hf O Hf O O O O Hf Hf O O Hf O O O O O Hf O O O O O B O B O Dy B O Dy O Dy Dy B O O O O O", "tags": "10011000111011110011001000001110011011000111110101101001111000011100110012112122211122112221111112212122222121121222112122112111221221122111222111111111111111111111", "positions_angstrom": [[8.181, 7.096, 12.428], [8.002, 7.991, 6.11], [7.133, 3.147, 7.481], [7.715, 6.638, 9.53], [2.412, 5.886, 10.936], [8.863, 3.274, 5.573], [6.727, 7.056, 5.723], [1.797, 2.548, 8.56], [0.355, 7.313, 12.162], [4.043, 0.049, 13.166], [5.046, 5.713, 10.208], [3.029, 1.208, 6.646], [1.359, 10.224, 12.097], [8.131, 0.256, 13.094], [0.905, 3.079, 12.213], [5.267, 0.158, 12.169], [7.755, 9.486, 5.448], [6.931, 1.698, 5.224], [3.591, 2.436, 11.084], [8.978, 5.644, 15.624], [6.109, 5.636, 7.856], [7.339, 0.576, 7.584], [0.338, 2.182, 13.387], [2.779, 5.827, 8.461], [5.842, 5.8, 6.269], [6.678, 1.872, 8.351], [9.803, 2.257, 8.029], [6.895, 0.259, 6.026], [4.367, 9.104, 9.643], [3.106, 1.035, 10.489], [1.454, 6.083, 12.247], [10.271, 7.116, 8.241], [10.006, 3.238, 6.71], [5.202, 8.5, 15.281], [5.232, 1.867, 11.705], [5.298, 10.439, 6.028], [6.854, 3.968, 12.025], [6.885, 2.53, 11.421], [10.113, 4.796, 7.156], [2.876, 5.554, 6.862], [8.895, 7.682, 8.899], [7.035, 2.247, 9.85], [2.579, 2.905, 12.232], [7.967, 1.51, 12.046], [9.365, 8.028, 11.894], [0.312, 2.698, 10.69], [8.03, 8.326, 7.694], [3.738, 3.658, 10.056], [1.516, 6.285, 6.277], [5.264, 9.889, 10.77], [1.931, 10.35, 10.636], [4.183, 9.732, 8.193], [8.031, 9.286, 16.223], [0.881, 2.665, 6.061], [4.234, 6.1, 6.138], [9.319, 8.432, 10.286], [7.606, 6.551, 15.48], [2.836, 9.014, 10.221], [3.479, 5.289, 9.889], [3.01, 3.944, 6.668], [10.464, 6.344, 6.817], [6.355, 4.455, 5.454], [4.367, 0.51, 7.231], [0.65, 4.681, 12.432], [0.773, 0.365, 9.55], [6.122, 6.484, 9.233], [2.219, 2.569, 6.98], [7.271, 3.165, 5.868], [0.45, 1.95, 9.238], [5.355, 7.903, 9.237], [9.401, 7.14, 5.811], [5.075, 1.674, 8.134], [7.051, 7.698, 20.114], [9.101, 10.082, 23.348], [2.94, 5.048, 18.45], [0.147, 7.23, 20.121], [5.601, 8.618, 21.955], [9.339, 5.543, 18.934], [2.101, 0.841, 21.768], [2.102, 3.366, 21.956], [7.352, 0.875, 23.724], [6.714, 2.999, 18.624], [7.832, 10.106, 19.947], [7.56, 4.866, 19.421], [7.35, 7.5, 22.245], [3.85, 6.126, 23.716], [1.861, 1.214, 17.903], [2.112, 0.345, 19.786], [2.102, 10.083, 23.35], [3.852, 8.934, 23.776], [9.099, 0.836, 21.765], [5.742, 6.044, 19.584], [5.642, 6.533, 17.647], [6.573, 10.242, 13.037], [2.926, 6.197, 15.74], [5.765, 1.064, 18.668], [9.22, 8.649, 19.538], [3.852, 0.876, 23.72], [2.102, 8.616, 21.957], [4.701, 5.506, 14.354], [5.602, 6.092, 21.763], [2.044, 3.257, 18.87], [3.851, 2.251, 22.249], [9.101, 3.361, 21.96], [5.601, 4.835, 23.345], [7.348, 3.686, 23.775], [3.85, 7.502, 22.246], [3.915, 9.991, 15.048], [7.35, 8.934, 23.771], [9.231, 1.114, 19.48], [3.951, 7.072, 20.109], [0.352, 3.683, 23.775], [7.628, 2.197, 20.218], [5.602, 10.084, 23.348], [9.103, 8.613, 21.957], [0.348, 6.124, 23.725], [6.585, 7.98, 16.52], [10.414, 9.267, 15.89], [9.105, 6.085, 21.764], [2.063, 6.496, 19.467], [2.096, 6.09, 21.766], [3.852, 3.685, 23.774], [9.176, 4.793, 17.022], [1.306, 7.593, 15.978], [0.351, 7.496, 22.25], [2.828, 3.007, 16.882], [5.816, 9.783, 20.014], [9.464, 10.014, 17.949], [0.352, 8.932, 23.776], [7.351, 6.127, 23.716], [8.665, 0.868, 14.48], [2.101, 4.834, 23.348], [7.35, 2.248, 22.25], [8.603, 2.186, 17.87], [5.179, 4.2, 18.969], [0.352, 2.248, 22.249], [5.601, 3.368, 21.954], [8.876, 7.282, 18.123], [3.8, 9.87, 19.936], [0.478, 2.123, 20.004], [5.604, 0.842, 21.768], [9.101, 4.833, 23.348], [0.349, 0.873, 23.72], [0.262, 9.988, 20.008], [8.542, 4.489, 14.53], [6.402, 3.35, 16.622], [5.769, 9.374, 17.981], [2.416, 1.697, 16.696], [2.266, 8.931, 14.86], [5.481, 0.214, 17.62], [10.339, 6.434, 15.332], [4.456, 4.733, 16.762], [3.426, 6.011, 14.456], [9.196, 9.542, 12.695], [0.649, 0.136, 14.065], [2.528, 6.334, 13.444], [8.294, 2.681, 15.771], [6.924, 5.645, 13.385], [9.293, 9.516, 16.653], [4.923, 0.551, 16.463], [3.256, 2.199, 20.008], [2.403, 0.988, 15.544], [1.683, 7.631, 17.891], [0.67, 4.781, 19.326]]}, "structure_after_r2SCAN": {"cell_angstrom": [10.5, 10.5, 29.0], "elements": "O Si O O O O O O O O O O O Si Si Si O O Si Si O O O O Si Si O Si Si O Si O Si O O O O Si O Si Si O O O Si O O O O O Si O O O O O O O Si O Si O Si O O Si Si Si Si O O O O Hf O O O Hf O O O Hf O O Hf O O Hf Hf O O Hf O O O O Hf O O O O Hf Hf O Hf O Hf Hf O Hf O O O Hf O O Hf O O Hf O O O Hf Hf O Hf O O O O Hf Hf O O Hf O O O O O Hf O O O O O B O B O Dy B O Dy O Dy Dy B O O O O O", "tags": "10011000111011110011001000001110011011000111110101101001111000011100110012112122211122112221111112212122222121121222112122112111221221122111222111111111111111111111", "positions_angstrom": [[7.988, 7.152, 12.309], [8.002, 7.991, 6.11], [7.133, 3.147, 7.481], [7.731, 6.608, 9.508], [2.359, 5.896, 10.898], [8.863, 3.274, 5.573], [6.727, 7.056, 5.723], [1.797, 2.548, 8.56], [0.184, 7.273, 12.04], [3.896, -0.02, 12.937], [5.023, 5.739, 10.217], [3.029, 1.208, 6.646], [1.242, 10.212, 11.984], [8.013, 0.227, 13.081], [0.821, 3.042, 12.168], [5.205, 0.153, 12.082], [7.755, 9.486, 5.448], [6.931, 1.698, 5.224], [3.519, 2.423, 11.063], [8.769, 5.58, 15.332], [6.109, 5.636, 7.856], [7.339, 0.576, 7.584], [0.207, 2.197, 13.356], [2.779, 5.827, 8.461], [5.842, 5.8, 6.269], [6.678, 1.872, 8.351], [9.803, 2.257, 8.029], [6.895, 0.259, 6.026], [4.384, 9.087, 9.621], [3.069, 1.027, 10.44], [1.305, 6.075, 12.132], [10.271, 7.116, 8.241], [10.006, 3.238, 6.71], [4.977, 8.343, 14.942], [5.16, 1.858, 11.667], [5.298, 10.439, 6.028], [6.691, 3.996, 11.878], [6.798, 2.528, 11.388], [10.113, 4.796, 7.156], [2.876, 5.554, 6.862], [8.895, 7.682, 8.899], [7.053, 2.177, 9.851], [2.496, 2.861, 12.213], [7.845, 1.552, 12.123], [9.22, 8.038, 11.823], [0.27, 2.606, 10.657], [8.03, 8.326, 7.694], [3.711, 3.671, 10.074], [1.516, 6.285, 6.277], [5.323, 9.904, 10.683], [1.911, 10.321, 10.568], [4.183, 9.732, 8.193], [7.783, 9.132, 15.874], [0.881, 2.665, 6.061], [4.234, 6.1, 6.138], [9.241, 8.506, 10.239], [7.381, 6.454, 15.242], [2.864, 8.996, 10.221], [3.457, 5.296, 9.892], [3.01, 3.944, 6.668], [10.464, 6.344, 6.817], [6.355, 4.455, 5.454], [4.367, 0.51, 7.231], [0.558, 4.65, 12.299], [0.796, 0.314, 9.43], [6.13, 6.473, 9.232], [2.219, 2.569, 6.98], [7.271, 3.165, 5.868], [0.449, 1.904, 9.2], [5.371, 7.892, 9.201], [9.401, 7.14, 5.811], [5.075, 1.674, 8.134], [6.772, 7.533, 19.787], [8.834, 9.917, 23.015], [2.693, 4.897, 18.184], [-0.144, 7.066, 19.794], [5.333, 8.453, 21.621], [9.078, 5.432, 18.651], [1.833, 0.676, 21.435], [1.834, 3.201, 21.623], [7.084, 0.71, 23.39], [6.474, 2.874, 18.301], [7.56, 9.952, 19.655], [7.298, 4.726, 19.09], [7.082, 7.334, 21.911], [3.582, 5.961, 23.382], [1.585, 1.097, 17.583], [1.849, 0.196, 19.453], [1.834, 9.918, 23.016], [3.585, 8.769, 23.442], [8.832, 0.67, 21.432], [5.475, 5.892, 19.263], [5.377, 6.395, 17.338], [6.449, 10.25, 13.038], [2.741, 6.103, 15.594], [5.54, 0.934, 18.37], [8.964, 8.528, 19.214], [3.584, 0.711, 23.386], [1.834, 8.451, 21.624], [4.48, 5.446, 14.131], [5.334, 5.927, 21.43], [1.776, 3.12, 18.577], [3.583, 2.086, 21.916], [8.833, 3.196, 21.626], [5.334, 4.67, 23.012], [7.08, 3.52, 23.441], [3.582, 7.337, 21.913], [3.725, 9.87, 14.78], [7.082, 8.768, 23.438], [8.959, 0.989, 19.162], [3.687, 6.926, 19.788], [0.085, 3.518, 23.441], [7.353, 2.043, 19.894], [5.334, 9.919, 23.015], [8.835, 8.448, 21.623], [0.081, 5.959, 23.391], [6.316, 7.865, 16.244], [10.188, 9.147, 15.65], [8.837, 5.92, 21.43], [1.803, 6.344, 19.159], [1.828, 5.925, 21.432], [3.584, 3.52, 23.441], [8.963, 4.696, 16.707], [1.096, 7.5, 15.707], [0.083, 7.331, 21.916], [2.594, 2.896, 16.601], [5.556, 9.632, 19.71], [9.13, 9.928, 17.635], [0.084, 8.767, 23.443], [7.083, 5.962, 23.382], [8.625, 0.784, 14.449], [1.833, 4.669, 23.014], [7.082, 2.083, 21.916], [8.41, 2.148, 17.598], [4.925, 4.054, 18.636], [0.084, 2.082, 21.915], [5.333, 3.203, 21.621], [8.598, 7.159, 17.812], [3.54, 9.735, 19.588], [0.214, 1.976, 19.696], [5.336, 0.677, 21.434], [8.834, 4.668, 23.015], [0.081, 0.708, 23.387], [0.01, 9.834, 19.663], [8.326, 4.466, 14.214], [6.196, 3.24, 16.3], [5.522, 9.246, 17.669], [2.185, 1.597, 16.408], [2.058, 8.865, 14.652], [5.259, 0.093, 17.326], [10.126, 6.366, 15.043], [4.225, 4.582, 16.482], [3.231, 5.981, 14.306], [9.07, 9.544, 12.613], [0.471, 0.095, 13.939], [2.301, 6.407, 13.365], [8.155, 2.692, 15.516], [6.674, 5.685, 13.184], [9.023, 9.404, 16.34], [4.725, 0.445, 16.163], [2.996, 2.053, 19.691], [2.217, 0.89, 15.262], [1.427, 7.525, 17.624], [0.396, 4.644, 18.994]]}, "notes_on_the_results": {"known_limit": "Where our DFT code holds a lanthanide's 4f shell in the core, it uses pslibrary's PAW files with an added f projector. That projector was set by agreement with VASP, so a repeat in VASP isn't wholly independent. "}, "run_times": ["melt and quench of 2 cells with the learned potential PET-MAD, 64 runs (164 atoms): 2,063 to 5,415 s each on 4 vCPUs (AMD EPYC, Intel Xeon).", "r²SCAN relaxation in our DFT code, 128 runs (164 atoms): 121 to 945 s each on 16 vCPUs (AMD EPYC, Intel Xeon).", "HSE06 single point in our DFT code, 4 runs (164 atoms): 488 to 1,310 s each on 16 vCPUs (AMD EPYC, Intel Xeon)."]}